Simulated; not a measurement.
{"formula": "BaAuSn2Ge", "space_group": "I4mm", "property": "relaxed structure and formation energy", "method": {"name": "r²SCAN", "program": "dft", "known_error": "On alloys and other crystals with few anions or none in our tests, it missed measured formation enthalpies by 0.05 eV per atom and volumes by 1.5% on average. Its competing phases and elements may have used any of our builds. Put on one zero, their energies agreed within 0.13 meV per atom in nine of ten, but about one magnetic run in fifty ended in another state."}, "notes": ["A learned potential took the relaxation's first steps, and DFT finished it. No distortion of lower symmetry was looked for, except any that an order of spins or orbitals brings, so the crystal may be unstable against one.", "The values with spin–orbit coupling rest on a further run, with no atom moved. All the others leave it out.", "The hull is built from a list of measured and predicted phases of these elements, in the same method. Most of those were relaxed by a learned potential and then loosely by DFT, which in a few left the potential's cell as it was.", "In our tests the cohesive energies of 22 transition metals missed by 0.4 eV per atom on average, and a compound carries its elements' errors in proportion.", "The states at the Fermi level are averaged over about 0.1 eV.", "The formation energy is relative to bcc Ba, fcc Au, grey Sn and diamond Ge.", "Our list of phases has no other structure of this formula, so none was compared.", "r²SCAN puts grey tin, the reference for Sn, about 0.1 eV per atom too far below white tin, the metal (against the real difference in Mehl et al., arXiv:2010.07168). So a metal's formation energy can be about 0.1 eV too high for each Sn atom, as our fit to measured intermetallics also finds, with a wide scatter. That changes its energy above the hull only where elemental Sn is a competing phase."], "values": {"formation_energy_eV_per_atom": -0.521, "energy_above_hull_meV_per_atom": 22, "cohesive_energy_eV_per_atom": 3.69, "band_gap_eV": 0.0, "states_at_fermi_level_per_eV_per_atom": 0.2, "unenhanced_sommerfeld_coefficient_mJ_per_K2_per_mol_of_atoms": 0.47, "density_g_per_cm3": 8.09, "volume_Å3_per_atom": 26.44, "magnetic_order": "none", "formation_energy_with_spin_orbit_eV_per_atom": -0.53, "band_gap_with_spin_orbit_eV": 0.0, "states_at_fermi_level_with_spin_orbit_per_eV_per_atom": 0.21, "dimensions_of_bonding": 3, "is_polar": true, "nearest_neighbours_Å": {"Au–Ge": 2.58, "Au–Sn": 2.81, "Ba–Sn": 3.62}, "neighbours": {"Ba": "8 Sn (4 at 3.62 and 4 at 3.72 Å), 4 Ge at 3.66 Å and 4 Au at 3.77 Å [1 more Ge at 4.32 Å]", "Au": "1 Ge at 2.58 Å, 4 Sn at 2.81 Å and 4 Ba at 3.77 Å", "Sn": "2 Au at 2.81 Å, 2 Ge at 2.90 Å, 4 Sn at 3.48 Å and 4 Ba (2 at 3.62 and 2 at 3.72 Å) [distorted cuboctahedron]", "Ge": "1 Au at 2.58 Å, 4 Sn at 2.90 Å and 4 Ba at 3.66 Å [1 more Ba at 4.32 Å]"}, "lowest_mixture_of_other_formulas": [{"formula": "BaAuSn3", "space_group": "I4mm", "share_of_atoms": 0.4, "formation_energy_eV_per_atom": -0.558, "structure_is_from": "the Materials Project"}, {"formula": "BaAuSn2", "space_group": "Cmcm", "share_of_atoms": 0.28, "formation_energy_eV_per_atom": -0.675, "structure_is_by_analogy": true}, {"formula": "Ba4Au3Ge20", "space_group": "Pm-3n", "share_of_atoms": 0.27, "formation_energy_eV_per_atom": -0.365, "structure_is_from": "the Materials Project"}, {"formula": "BaAu2Sn2", "space_group": "P4/nmm", "share_of_atoms": 0.05, "formation_energy_eV_per_atom": -0.641}], "energy_above_that_mixture_meV_per_atom": 22}, "structure": {"cell": {"a": 4.928, "c": 10.888}, "sites": [["Ba", "2a", 0, 0, 0], ["Au", "2a", 0, 0, 0.3671], ["Sn", "4b", 0, 0.5, 0.2439], ["Ge", "2a", 0, 0, 0.6036]], "relaxed_in": "r²SCAN", "before_relaxation": {"source": "a calculated one from the Open Quantum Materials Database", "space_group": "I4mm", "cell": {"a": 4.972, "c": 11.009}, "sites": [["Ba", "2a", 0, 0, 0], ["Au", "2a", 0, 0, 0.3702], ["Sn", "4b", 0, 0.5, 0.2459], ["Ge", "2a", 0, 0, 0.6065]]}}, "notes_on_the_results": {"notes": ["No moments survive from a start with parallel spins."]}, "run_times": {"relaxation_and_ground_state": ["The learned potential PET-MAD, first guess at the structure, which DFT may not use (5 atoms): 11 s on 4 vCPUs (Intel Xeon).", "r²SCAN single point, 4 runs (5 atoms): from 8 s (75 k-points, spin-polarised) to 21 s (800 k-points) on 4 vCPUs (AMD EPYC), summing to 51 s.", "r²SCAN relaxation (5 atoms, 288 k-points, 5 steps): 15 s on 4 vCPUs (AMD EPYC).", "r²SCAN single point with band energies (5 atoms, 400 k-points, bands at 153 k-points): 28 s on 4 vCPUs (AMD EPYC).", "r²SCAN single point with density of states (5 atoms, 147 k-points, 1,176-point k-mesh for the density of states): 23 s on 4 vCPUs (AMD EPYC).", "r²SCAN+SOC single point with density of states (5 atoms, 147 k-points, 1,176-point k-mesh for the density of states): 18 s on 16 vCPUs (AMD EPYC).", "Together these used 13 vCPU-minutes."]}}